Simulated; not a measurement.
{"formula": "Mg3Zn2In", "space_group": "Cmmm", "property": "electric field gradients and quadrupole couplings", "method": {"name": "r²SCAN", "program": "dft", "known_error": "In our tests on 74 crystals, 83 quadrupole couplings of various elements lay typically 10% from the measured ones, and within 25% four times in five, though small ones can be far off."}, "notes": ["The gradients are for atoms at rest. Vzz is the tensor's principal value of largest size. A coupling is the size of eQVzz/h, for the isotope's tabulated quadrupole moment Q (Stone, IAEA, INDC(NDS)-0833, 2021). A site's number counts its element's sites in the structure's order.", "Spin–orbit coupling is left out, which can move the gradients at and beside In. In our tests it moved some heavy elements' by next to nothing, and Bi's in Bi₂Se₃ by over half."], "caution": "Some of these results are doubtful; see the notes after them.", "values": {"sites": {"Mg1": {"Vzz_1e21_V_per_m2": 0.16, "asymmetry": 0.88, "isotope": "25Mg", "quadrupole_coupling_size_MHz": 0.76, "highest_NQR_line_MHz": 0.205}, "Mg2": {"Vzz_1e21_V_per_m2": 0.01}, "Zn": {"Vzz_1e21_V_per_m2": null}, "In": {"Vzz_1e21_V_per_m2": -2.26, "asymmetry": 0.38, "Vzz_axis": "along a", "isotope": "115In", "quadrupole_coupling_size_MHz": 42.2, "highest_NQR_line_MHz": 6.94}}}, "structure": {"cell": {"a": 4.82, "b": 14.375, "c": 3.334}, "sites": [["Mg", "2a", 0, 0, 0], ["Mg", "4i", 0, 0.3224, 0], ["Zn", "4j", 0, 0.1631, 0.5], ["In", "2c", 0.5, 0, 0.5]], "relaxed_in": "r²SCAN", "starting_structure": "a guess, made by putting other elements into a known structure and scaling its cell"}, "ground_state": {"method": "r²SCAN", "program": "dft", "energy_above_hull_meV_per_atom": 90, "magnetic_order": "none"}, "notes_on_the_results": {"notes": ["In 10²¹ V/m², Vzz comes out as +0.39 (asymmetry 0.83) at Zn. That isn't given as a value, since it changes much with the k-points.", "At In, a coarser mesh of k-points changes the gradient by 17%.", "By Löwdin's projections, In's p orbital along the axis of Vzz holds 1.22 electrons, and the two across it 1.08 each on average. These counts move charge from anions to cations, so they compare only between sites with like neighbours, and to about 0.03 electron. In our tests an imbalance of under 0.2 electron followed the gradient poorly.", "At Mg1 and Mg2, a coarser mesh of k-points may change the gradient by up to a quarter, or by 0.04 × 10²¹ V/m² where it is small.", "At Mg2 the asymmetry comes out as 0.08, and 25Mg's coupling and highest NQR line as 0.053 and 0.016 MHz. Only Vzz is given as a value, and it shows only that the gradient is near zero, since in a metal so small a one may be mostly the k-mesh's noise.", "Where the asymmetry is near 1, Vzz's sign and axis say little."]}, "run_times": {"this_property": ["r²SCAN single point with electric field gradients (6 atoms, 3,264 k-points): 8 s on 16 vCPUs (AMD EPYC).", "r²SCAN single point with electric field gradients (6 atoms, 1,650 k-points): 28 s on 4 vCPUs (Intel Xeon).", "r²SCAN single point (6 atoms, 780 k-points): 21 s on 4 vCPUs (Intel Xeon).", "Together these used 5.4 vCPU-minutes."]}}